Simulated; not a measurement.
{"formula": "KErS2", "space_group": "R-3m", "property": "effective masses", "method": {"name": "r²SCAN+rVV10 without spin–orbit coupling or phonons, as the bare bands' conductivity masses, averaged over each edge's carriers at 300 K", "program": "Our DFT code and BoltzTraP2 26.3.1", "known_error": "We have no test with 4f electrons in the core, and in our tests against HSE06 with spin–orbit coupling, r²SCAN's mean masses were 8% off for the electrons of 12 semiconductors and 13% off for the holes of nine, which were mostly too light."}, "notes": ["A carrier's mass is the harmonic mean over directions.", "The distance to the next band is the least at one k-point, among the states within 0.1 eV of the edge.", "Real 4f levels, which are left out, can lie within the gap, and then take the place of a band edge.", "Spin–orbit coupling splits a degenerate valence top, and can make the holes' density-of-states mass lighter.", "Coordinates of k are in the reciprocal axes of the conventional cell.", "The remaining notes are on the crystal's structure and ground state.", "Er is calculated as trivalent, with its 4f electrons held in the core, so their moment and levels are left out. Its PAW file is pslibrary's, regenerated with an added f projector that was set by agreement with VASP.", "The gap in r²SCAN+rVV10 is usually too narrow, but the 4f levels that are left out, above all Pr's and Tb's, can really lie inside a wide gap, and make the real one narrower still."], "structure": {"cell": {"a": 3.978, "c": 21.777}, "sites": [["K", "3a", 0, 0, 0], ["Er", "3b", 0, 0, 0.5], ["S", "6c", 0, 0, 0.2341]], "relaxed_in": "r²SCAN+rVV10", "starting_structure": "a measured one from the Crystallography Open Database"}, "values": {"electron_mass_mₑ": 0.54, "electron_masses_by_direction_mₑ": {"in the ab plane": 0.48, "along c": 0.7}, "electron_density_of_states_mass_mₑ": 1.4, "effective_density_of_conduction_states_at_300_K_per_cm3": 4e+19, "conduction_bottom_at": "zone-boundary point k = (0, 0.5, 1)", "distance_to_the_next_conduction_band_eV": 2.67, "hole_mass_mₑ": 0.83, "hole_masses_by_direction_mₑ": {"in the ab plane": 0.6, "along c": 3.8}, "hole_density_of_states_mass_mₑ": 1.6, "effective_density_of_valence_states_at_300_K_per_cm3": 5.3e+19, "valence_top_at": "Γ", "distance_to_the_next_valence_band_eV": 0.0}, "ground_state": {"method": "r²SCAN+rVV10", "program": "our DFT code", "energy_above_hull_meV_per_atom": 0, "magnetic_order_without_4f_moments": "none"}, "notes_on_the_results": {"notes": ["Two bands meet at the valence top."]}, "run_times": {"this_property": ["Our DFT code, r²SCAN+rVV10 single point with band energies, 6 runs (4 atoms, 108 k-points): from 4 s (bands at 66 k-points) to 11 s (bands at 219 k-points) on 4 vCPUs (AMD EPYC), summing to 41 s.", "BoltzTraP2, band interpolation and Boltzmann transport (4 atoms, 4 bands, 784 irreducible k-points): 35 s on 4 vCPUs (Intel Xeon).", "Together these used 5.1 vCPU-minutes."]}}